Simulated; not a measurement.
{"property": "migration barrier, by several methods", "host": "BN", "host_structure": "zinc-blende", "defect": "interstitial Ni", "charge": 0, "unpaired_electrons": 0, "definition": "The highest point of the lowest path that was found on which the guest can travel without end in at least one direction, counted from the defect's lowest form (a form is a relaxed local minimum), at a fixed charge and spin. As for diffusion in equilibrium, the path needn't pass through that form, though a guest that starts there has to get out of it first. The guest may take a host atom's site while that atom stays beside it (within 3.3 Å for the lowest form, unless the path has a lower one, and about 4.7 Å on the way, or 0.3 Å more in the larger cell). It leaves out the energy to form the defect, and any trapping at others. That path is r²SCAN's, for travel in all three dimensions. A rough first look in r²SCAN tried the charges +2, +1 and 0. This one was taken as the lowest of those over part of the gap. It needn't be the stable one at a given Fermi level.", "in_every_method": "The structures are r²SCAN's, in fixed supercells on the host's r²SCAN lattice, and the other methods' values are at those. A method shares the doubts of those that it builds on. There is no zero-point, thermal or spin–orbit term, and the two functionals have no added dispersion term. The values are for supercells with no spin polarisation, and a state with opposite moments on two parts of the defect can be lower.", "check_against_measurements": "Only the two functionals were set against measurements of anything like this defect. The search can miss a lower form or path, which no later method would mend, and a measured barrier can include trapping or be along a harder direction.", "methods": [{"method": "r²SCAN", "program": "dft", "how": "Plane-wave PAW DFT, on the host's r²SCAN lattice, with the supercell fixed and all atoms free. Forms were relaxed from many starts and joined by climbing-image elastic bands, in r²SCAN at 420 eV, in 128 sites with one mean-value k-point. The search then went on from its low forms and hops in 432 sites with the Γ point. In all it took 74 relaxations and 65 bands in r²SCAN. r²SCAN's barrier is from single points on the deciding structures, at 520 eV with one mean-value k-point. Those runs were made earlier, and aren't among the times below.", "known_error": "It missed 10 loosely measured barriers of interstitials, most in nitrides, by 0.43 eV on average (at worst 1.15 too low).", "barrier_eV": 1.31}, {"method": "HSE06", "program": "dft", "how": "r²SCAN's value, plus the change from r²SCAN to HSE06 in self-consistent single points, in 128 sites at 520 eV with one mean-value k-point.", "known_error": "With its own structures it did about as well as r²SCAN on those.", "barrier_eV": 1.21}, {"method": "RPA+ on r²SCAN's orbitals", "program": "dft", "how": "r²SCAN's value, plus the change from r²SCAN to exact exchange with random-phase correlation and a local short-range correction, evaluated once on r²SCAN's orbitals. That is for the whole cell of 128 sites at 500 eV, without the cores' correlation, at the one k-point (½, ½, 0).", "known_error": "It wasn't checked on this sort of defect, and was no nearer than r²SCAN to other guests' measured barriers. Another k-point moved its change by up to 0.24 eV in a test with a small gap, and by 0.03 or less in four others.", "barrier_eV": 1.3, "each_run_with_its_scf": ["16.1 minutes on 32 vCPUs, with 22 GiB", "14.5 minutes on 32 vCPUs, with 22 GiB"]}, {"method": "RPA+ on HSE06's orbitals", "program": "dft", "how": "HSE06's value, plus the change from HSE06 to exact exchange with random-phase correlation and a local short-range correction, evaluated once on HSE06's orbitals. That is for the whole cell of 128 sites at 500 eV, without the cores' correlation, at the one k-point (½, ½, 0).", "known_error": "It wasn't checked on this sort of defect, and was no nearer than r²SCAN to other guests' measured barriers. Other k-points moved its change by up to 0.05 eV in five hops in Si and Ge.", "barrier_eV": 1.27, "each_run_with_its_scf": ["24.0 minutes on 32 vCPUs, with 28 GiB", "18.9 minutes on 32 vCPUs, with 28 GiB"]}, {"method": "CCSD(T) embedded in RPA+", "program": "dft", "how": "The value in RPA+ on HSE06's orbitals, plus the change when coupled cluster with singles, doubles and perturbative triples replaces it for 58 electrons on and around 1 Ni, 5 B and 5 N, in the same cell and at the same k-point. It keeps about 8 to 11 virtual natural orbitals for each occupied one, with an MP2 correction for more. The rest of the crystal stays in RPA+.", "known_error": "It wasn't checked on this sort of defect, and was no nearer than r²SCAN to other guests' measured barriers. A larger region or more virtual orbitals moved it by up to 0.03 eV in five simple closed-shell hops.", "barrier_eV": 1.45, "each_run_with_its_scf_and_rpa": ["37.8 minutes on 32 vCPUs, with 35 GiB", "40.6 minutes on 32 vCPUs, with 35 GiB"]}], "warnings_in_those_runs": {"correlation_precision": "With these settings, the correlated method runs partly below double precision."}, "structures": {"about": "r²SCAN's places in the smaller cell, in Å, of the atoms near the change, at the minimum and then at the saddle, where like atoms are paired by nearness. The saddle needn't lie beside the minimum, so the arrows needn't show a single hop, and an atom's periodic image may be nearer to the guest than the place that is shown. A star marks CCSD(T)'s region.", "unit_cell_ang": [[3.61, 0.0, 0.0], [0.0, 3.61, 0.0], [0.0, 0.0, 3.61]], "supercell_ang": [[0.0, 7.219, 7.219], [7.219, 0.0, 7.219], [7.219, 7.219, 0.0]], "atoms": ["Ni* 0.00 0.00 0.00 → 0.73 0.32 -0.77", "B* 1.77 -0.08 0.26 → 1.86 -0.08 0.37", "N* 0.91 0.67 1.25 → 0.71 0.72 1.11", "N* 0.53 -1.32 -1.06 → 0.46 -1.39 -1.04", "B* -0.27 -0.30 -1.91 → -0.40 -0.39 -1.90", "N* -1.33 0.75 -0.96 → -1.27 0.68 -0.89", "B* -0.42 1.75 -0.10 → -0.31 1.66 0.03", "B* 1.53 1.57 -1.75 → 1.53 1.66 -1.80", "N* 2.48 0.70 -0.84 → 2.61 0.72 -0.80", "N* -1.23 -1.19 0.94 → -1.16 -1.12 0.93", "B* -0.18 -0.20 1.97 → -0.25 -0.22 1.87", "N 0.64 0.67 -2.69 → 0.61 0.68 -2.76", "B -0.29 -2.12 -0.01 → -0.29 -2.08 0.00", "B -2.15 -0.23 0.03 → -2.09 -0.22 0.04", "N 0.62 2.52 -0.89 → 0.63 2.57 -0.87", "B 1.54 -2.06 -1.80 → 1.50 -2.08 -1.79", "B 3.35 -0.22 -1.76 → 3.37 -0.22 -1.75", "N 2.45 -1.12 -2.67 → 2.43 -1.12 -2.66", "N 2.50 -1.15 0.98 → 2.52 -1.17 1.02", "N -1.19 2.51 0.94 → -1.18 2.49 0.95", "B 1.55 -0.23 -3.58 → 1.53 -0.22 -3.59", "B 1.62 1.67 1.95 → 1.56 1.63 1.91", "N -1.15 0.69 2.75 → -1.17 0.68 2.75", "N 0.66 -1.16 2.79 → 0.64 -1.13 2.76", "B 3.37 1.61 0.05 → 3.41 1.63 0.06", "N 0.64 -2.94 0.93 → 0.64 -2.93 0.94", "B 1.54 -2.04 1.85 → 1.54 -2.04 1.86", "B -2.07 1.57 1.84 → -2.08 1.57 1.85", "N -1.21 -1.15 -2.72 → -1.25 -1.19 -2.75", "N -2.99 0.68 0.94 → -2.98 0.68 0.94", "B -2.13 1.62 -1.82 → -2.10 1.59 -1.78", "B -0.27 1.59 -3.58 → -0.28 1.59 -3.60", "N 2.47 2.52 0.96 → 2.46 2.51 0.96"]}, "run_times": ["r²SCAN single point, in the DFT code, 2 runs (129 atoms): 9 to 10 s each on 16 vCPUs (AMD EPYC).", "HSE06 single point, in the DFT code, 2 runs (129 atoms): 29 to 32 s each on 16 vCPUs (AMD EPYC).", "RPA+ single point on r²SCAN's orbitals, in the DFT code, 2 runs (129 atoms): 873 to 967 s each on 32 vCPUs (AMD EPYC).", "RPA+ single point on HSE06's orbitals, in the DFT code, 2 runs (129 atoms): 1,133 to 1,443 s each on 32 vCPUs (AMD EPYC).", "CCSD(T) within RPA+ single point on HSE06's orbitals, in the DFT code, 2 runs (129 atoms): 2,267 to 2,437 s each on 32 vCPUs (AMD EPYC)."]}